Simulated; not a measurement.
{"fragment": "RhH(PF3)3", "formula": "RhP3HF9", "covered_by": "P*, 8 in the cell, or 5.1 a nm²", "face": "Rh(111)", "about": "Part of a network of reactions for the thermal atomic layer deposition of Rh on itself. The slab was cut from the crystal at rev-vdW-DF2's lattice (a = 3.811 Å), and is 6.6 Å thick, with its lowest 50% of atoms held. In rev-vdW-DF2's tests of this slab with Cl, CO and an adatom, a finer k-mesh than the energies' moved an energy of adsorption by up to 0.01 eV (0.6%), a wider cell (where the site was the same) by 0.04 eV (2.1%), and more held layers by 0.06 eV (3.0%), where the percentages are of those energies' mean size. The clean slab has no moment in rev-vdW-DF2, but r²SCAN+rVV10 has a magnetic state that is 3 meV an atom lower, which isn't used.", "method": "Plane-wave PAW DFT in our DFT code. rev-vdW-DF2 made the structures and vibrations, from starts that learned potentials proposed, and r²SCAN+rVV10, optB88-vdW and RPBE are single points on those structures. optB88-vdW is close kin to rev-vdW-DF2, so their agreement shows little. RPBE has no dispersion, so it binds large fragments too weakly, to the slab and to each other. A star marks what is adsorbed. Energies are electronic, with no zero-point energy unless they say so. PET-MAD ran with D3 dispersion. The slab is Rh100, with its lowest 50 atoms held, in a cell of 1.57 nm² by 25 Å, with a dipole correction. Its k-mesh is 2×2 shifted for structures and 3×3 for energies, which are extrapolated from a Gaussian smearing of 0.2 eV. Each energy had a search for lower electronic states. rev-vdW-DF2's also tested for a magnet, and the other methods have spin only where it found one. In a bond or a structure the slab's atoms are marked (s) and the layer's (l), and z is from the slab's highest atom under the layer alone. Atoms count as bonded within 1.22 times the sum of their covalent radii plus 0.1 Å, and hollows of different stacking aren't told apart. Wavenumbers are with the slab held still, so by the reduced mass the stretch of a bond to one of its atoms is too low, by up to about half where that atom is much the lighter. The layer is held still too, so the stretch of a heavy atom's bond to one of its light atoms can be several times too low. The layer serves as the surface. Its atoms stay near their places in the lowest arrangement found in which all touch the slab, and none of the slab's moves by over about 1.8 Å. Each energy is taken against that layer alone. Whatever the equation names is added to the whole layer. Whether such a layer would form, or last at a process's temperature, isn't tested here.", "the_layer_alone_in_rev-vdW-DF2": {"copies_by_their_bonds": {"P to 3 Rh": 8}}, "known_errors": ["Against 9 binding energies of H, O and small molecules on Ru, Rh and Ir, derived from measurements, the mean absolute error was 0.33 eV (29% of the mean size) in rev-vdW-DF2, 0.49 (43%) in r²SCAN+rVV10, 0.33 (29%) in optB88-vdW and 0.29 (25%) in RPBE. In rev-vdW-DF2, all of them were too strong. RPBE's error is mostly that of NH₃ and two alkanes, which it binds too weakly or not at all. In rev-vdW-DF2, 7 differences between them of over 0.2 eV (0.61 on average) were 25% off, and 100% had the right sign. So rev-vdW-DF2 missed our pass mark (0.2 eV and 25%, with differences under 50% off and 85% right in sign). Trends between faces are barely tested. No measured case had a halogen, a precursor or a large ligand, or was on Mo or a compound.", "In all 26 whole reactions that were checked against tabulated enthalpies (of metal halides, carbonyls and RuO₄), all four methods put the way from the gaseous precursor to the film too far uphill, by a mean 1.6 to 1.9 eV a molecule (47% to 57% of the mean size). Their spread doesn't show this error, and how it's shared among the steps is unknown.", "That check is of clean faces. Among spectators only two values were checked, water's binding among O on Ru and CO's barrier to burning among O on Rh (with 0.44 of a layer, against the measured 0.5), and the mean absolute error was 0.18 eV (20% of the mean size) in rev-vdW-DF2, 0.33 (37%) in r²SCAN+rVV10, 0.18 (21%) in optB88-vdW and 0.27 (30%) in RPBE. These are too few for a pass.", "A lower arrangement may exist. A fragment that is no step's reactant has seldom had such a start.", "Of 161 random states and tops on covered faces, a search twice as long from another seed found one lower by over 0.1 eV for 29 (18%), by 1.12 eV at most, and only a higher one for 25. It found one for 1 of the 2 that had none.", "In 14 random cases with no spin in the narrower cells, VASP's r²SCAN+rVV10 gave the saddles' heights over their two ends within 0.008 eV of this program's on average (1.0% of their mean size), and 0.04 eV at worst."], "search": "The learned potential PET-MAD relaxed 112 starts, and then 96 changes to the lowest. Another learned potential relaxed the lowest again, with more starts. DFT relaxed 4 of the proposed structures.", "reaction": "Rh(solid) + 9 HF(g) + 3 PH3(g) → RhH(PF3)3* + 8.5 H2(g)", "its_energy_eV": {"covered": {"rev-vdW-DF2": -6.82, "r²SCAN+rVV10": -7.84, "optB88-vdW": -7.3, "RPBE": -3.83, "range": "4.01 eV, 62% of their mean size (1.02 eV without RPBE)", "signs": "agree"}, "clean": {"rev-vdW-DF2": -7.95, "r²SCAN+rVV10": -9.18, "optB88-vdW": -8.41, "RPBE": -4.96}}, "rise_from_the_clean_face_eV": {"rev-vdW-DF2": 1.13, "r²SCAN+rVV10": 1.34, "optB88-vdW": 1.11, "RPBE": 1.14, "range": "0.23 eV, 19% of their mean size (0.23 eV without RPBE)", "signs": "agree"}, "in_rev-vdW-DF2": {"bonded": "Rh to 1 P and 2 Rh; H to 2 Rh", "bonded_on_the_clean_face": "Rh to 3 Rh; P to 1 Rh; H to 2 Rh", "bonds_to_the_slab_Å": {"Rh1–P(l)": [2.46], "Rh1–Rh(s)": [2.89, 3.03], "H14–Rh(s)": [1.83, 1.94]}, "own_bonds_Å": {"Rh1–P3": 2.24, "F2–P3": 1.57, "P3–F4": 1.58, "P3–F5": 1.58, "Rh1–P7": 2.28, "F6–P7": 1.58, "P7–F8": 1.58, "P7–F9": 1.58, "Rh1–P11": 2.27, "F10–P11": 1.58, "P11–F12": 1.58, "P11–F13": 1.58, "Rh1–H14": 1.92}, "bader_charge_e": -0.01, "bader_charges_e": {"Rh1": -0.04, "F2": -0.8, "P3": 2.46, "F4": -0.79, "F5": -0.79, "F6": -0.8, "P7": 2.41, "F8": -0.8, "F9": -0.79, "F10": -0.8, "P11": 2.44, "F12": -0.8, "F13": -0.79}, "work_function_eV": {"the_layer_alone": 5.33, "with_it": 5.22}, "wavenumbers_cm-1": "25 27 32 43 46 51 59 66 71 76 95 109 152 164 168 179 180 192 213 226 246 332 336 341 349 354 360 465 468 481 514 653 787 791 812 819 822 823 836 840 856 987", "structure_Å": "Rh1 0.00 0.00 2.56; F2 1.77 2.80 3.04; P3 0.97 1.64 3.74; F4 0.00 2.53 4.60; F5 2.01 1.29 4.87; F6 1.43 -3.16 3.17; P7 1.25 -1.64 3.53; F8 2.77 -1.30 3.80; F9 0.82 -1.86 5.04; F10 -2.69 -1.65 3.89; P11 -1.85 -0.31 3.84; F12 -3.05 0.71 3.76; F13 -1.58 -0.18 5.39; H14 1.26 0.12 1.12; Rh(s) -1.12 -1.25 0.04; Rh(s) 0.29 1.04 -0.12; P(l) -1.20 1.83 1.43; Rh(s) 1.57 -1.30 -0.17"}, "run_times": ["a search for a fragment's layers with the learned potential PET-MAD (133 atoms): 5,435 s on 16 vCPUs (AMD EPYC).", "anneals by molecular dynamics, and relaxations with a learned potential, and not DFT (108 atoms): 117 s on one shared H100.", "relaxations with a learned potential, and not DFT, 2 runs (108 to 122 atoms): 1 to 45 s each on one shared H100.", "rev-vdW-DF2 relaxation of a slab in our DFT code, 8 runs (108 to 122 atoms): 83 to 696 s each on 16 vCPUs (AMD EPYC, Intel Xeon).", "rev-vdW-DF2 single point on a slab in our DFT code, with a search for lower electronic states, 5 runs (108 to 122 atoms): 160 to 1,081 s each on 16 vCPUs (AMD EPYC, Intel Xeon).", "a search for a fragment's poses with the learned potential PET-MAD (122 atoms): 2,020 s on 16 vCPUs (Intel Xeon).", "r²SCAN+rVV10 single point on a slab in our DFT code, with a search for lower electronic states, 2 runs (108 to 122 atoms): 339 to 526 s each on 16 vCPUs (AMD EPYC, Intel Xeon).", "optB88-vdW single point on a slab in our DFT code, with a search for lower electronic states, 2 runs (108 to 122 atoms): 86 to 104 s each on 16 vCPUs (AMD EPYC).", "RPBE single point on a slab in our DFT code, with a search for lower electronic states, 2 runs (108 to 122 atoms): 99 to 190 s each on 16 vCPUs (AMD EPYC, Intel Xeon).", "rev-vdW-DF2 force constants of an adsorbate by finite differences in our DFT code, 3 runs (122 atoms): 1,133 to 2,057 s each on 16 vCPUs (AMD EPYC, Intel Xeon)."]}